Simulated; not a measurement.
{"formula": "RbLiSnO2", "space_group": "C2/m", "property": "refractive index and optical absorption", "method": {"name": "r²SCAN+rVV10 by independent particles, moved to HSE06's gap, without excitons, local fields, phonons or spin–orbit coupling", "program": "dft", "known_error": "In our tests on 54 crystals with direct gaps over 1.2 eV, it missed the refractive index measured below the gap by 3% on average, while Abbe numbers were about a quarter too high, and absorption near the edge was often only half the measured."}, "notes": ["Local fields would lower the index and the absorption most for light polarised perpendicular to its layers. In our tests on four layered semiconductors, that index less the one within the layers was 0.2 to 0.6 too high, so a large birefringence may be half the real one, and a small one many times too small or of the wrong sign.", "The onsets share the error of HSE06's gap. In our tests on 31 oxides and halides of Zn, Cd, Ga, In, Ge, Sn or Sb, HSE06's gap was nearly always narrower than the measured one, by 0.55 eV on average.", "The remaining notes are on the crystal's structure and ground state.", "The gap in r²SCAN+rVV10 is typically 20 to 30% too narrow, by our tests."], "values": {"refractive_index_at_long_wavelengths": 1.96, "electronic_permittivity": 3.84, "refractive_index_at_589_nm": 2.06, "refractive_index_at_589_nm_by_polarisation": {"perpendicular to the ab plane": 1.94, "along a": 2.04, "along b": 2.21}, "birefringence_at_long_wavelengths": 0.193, "birefringence_at_589_nm": 0.271, "abbe_number": 11, "onset_of_direct_absorption_at_1_per_μm_eV": 3.34, "onset_above_band_gap_eV": 0.47, "onset_of_direct_absorption_at_10_per_μm_eV": 3.48, "direct_absorption_at_589_nm_per_μm": 0, "efficiency_of_an_ideal_solar_cell_0.5_μm_thick_by_direct_absorption_percent": 1.7}, "structure": {"cell": {"a": 14.32, "b": 3.36, "c": 9.834, "beta": 129.39}, "sites": [["Rb", "4i", 0.0014, 0, 0.1925], ["Li", "4i", 0.2549, 0, 0.9232], ["Sn", "4i", 0.2993, 0, 0.3407], ["O", "4i", 0.32, 0, 0.7974], ["O", "4i", 0.3276, 0, 0.1638]], "relaxed_in": "r²SCAN+rVV10", "starting_structure": "a calculated one, made by putting other elements into a structure from the Materials Project or the Crystallography Open Database and relaxing it with the learned potential PET-OMat"}, "ground_state": {"method": "r²SCAN+rVV10", "program": "dft", "energy_above_hull_meV_per_atom": 53, "magnetic_order": "none"}, "notes_on_the_results": {"notes": ["Every transition is moved up by 0.59 eV, which makes the least direct gap 3.34 eV, as in HSE06. The band gap in HSE06 is 2.86 eV, and without phonons nothing is absorbed between the two.", "The transition across r²SCAN+rVV10's least direct gap, at Γ, is allowed: its Kane energy 2|p|²/m is 1.12 eV, as a mean over polarisations.", "Some polarisation reaches 1 per μm at 3.34 eV, and at 3.50 eV all of them do, a spread of 0.16 eV. The first polarisation lies at 4° from a and the last perpendicular to the ab plane, 86° apart.", "Up to 10 eV, the mean ε₂, smoothed by 0.1 eV, has peaks of 3.5 at 3.6 eV, 4.1 at 4.1 eV and 4.2 at 6.6 eV.", "Sunlight (AM1.5G) offers 2.7 mA/cm² above the band gap of 2.86 eV, of which a film 500 nm thick on a mirror, with no reflection at its front, absorbs 0.7 by direct transitions. With only the radiative loss of a perfect absorber with that gap, a film's efficiency would be 1.7%. With so indirect a gap a real film also absorbs with a phonon's help, as silicon does, and could be far more efficient."]}, "run_times": {"this_property": ["HSE06 single point with band energies (10 atoms, 54 k-points, bands at 6 k-points): 12 s on 16 vCPUs (AMD EPYC).", "r²SCAN+rVV10 single point with independent-particle optics (10 atoms, 96 k-points, 48-point k-mesh for the optics, 75 bands, k·p interpolation between the k-points): 20 s on 4 vCPUs (AMD EPYC).", "r²SCAN+rVV10 single point with independent-particle optics (10 atoms, 96 k-points, 1 k-point for the optics, 18 empty bands): 28 s on 4 vCPUs (Intel Xeon).", "Together these used 6.4 vCPU-minutes."]}}